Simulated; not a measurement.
{"formula": "C4H8CuN2O6", "space_group": "P2_1/c", "property": "altermagnetism and spin splitting", "method": {"name": "r²SCAN+U+rVV10 (U = 3 eV on Cu)", "program": "dft", "known_error": "Its classing of a given order agreed with a second analysis for all 137 antiferromagnets in our tests, and r²SCAN overstated the largest splitting by 40% in the one metal that we set against photoemission (Yang et al., arXiv:2405.12575)."}, "notes": ["These values belong to the calculated collinear order, which may well not be the real one, and another order would have others.", "In the calculated order, spins are opposed in all of the Cu–Cu pairs at 5.56 Å and in none at 7.60 Å. The real crystal's pattern can be another.", "The remaining notes are on the crystal's structure and ground state.", "In our tests on ten oxides and oxychlorides of divalent Cu, the gap in r²SCAN with a U missed measured ones by 0.4 eV on average, and was from 1.0 too narrow to 0.4 too wide.", "r²SCAN+U+rVV10 can choose the wrong magnetic order, or give one to a crystal that really has none."], "caution": "Some of these results are doubtful; see the notes after them.", "structure": {"cell": {"a": 7.597, "b": 7.835, "c": 7.905, "beta": 113.49}, "sites": [["N", "4e", 0.3689, 0.0916, 0.758], ["H", "4e", 0.0933, 0.7242, 0.8212], ["H", "4e", 0.2635, 0.1362, 0.6397], ["H", "4e", 0.336, 0.0389, 0.8601], ["H", "4e", 0.4226, 0.6766, 0.8241], ["Cu", "2a", 0, 0, 0], ["C", "4e", 0.0135, 0.204, 0.2927], ["C", "4e", 0.4486, 0.6181, 0.7094], ["O", "4e", 0.0739, 0.2334, 0.9528], ["O", "4e", 0.0726, 0.0637, 0.2588], ["O", "4e", 0.313, 0.5812, 0.5621]], "relaxed_in": "r²SCAN+U+rVV10 (U = 3 eV on Cu)", "starting_structure": "a measured one from the Crystallography Open Database"}, "values": {"is_altermagnet": true, "largest_spin_moment_within_a_sphere_μB": 0.73, "wave_type": "d", "mean_splitting_in_the_top_1_eV_of_filled_states_eV": 0.014, "mean_splitting_in_the_bottom_1_eV_of_empty_states_eV": 0.002, "largest_splitting_in_those_filled_states_eV": 0.118, "is_clearly_below_other_sorts_of_order": false, "best_other_order_less_best_altermagnet_meV_per_magnetic_atom": 0.0}, "ground_state": {"method": "r²SCAN+U+rVV10", "program": "dft", "energy_above_hull_meV_per_atom": 151, "magnetic_order": "antiferromagnetic"}, "notes_on_the_results": {"notes": ["It is an altermagnet, of d-wave type. No translation or inversion takes one spin's atoms to the other's, but a twofold screw rotation does. So the two spins' bands are split, with a sign that changes across two surfaces through Γ. Of the orders that were searched, the best that isn't an altermagnet lies within 0.5 meV per Cu of it, which is too close to rank. That compares the best order of each sort on the structure and k-points of the search's rougher runs, and so leaves out what each gains by relaxing. An order that alternates from cell to cell is no altermagnet. For each of the 7 distinct ways to double the cell, the one that is most like this order was also run, with no atom moved from this order's own relaxed structure. The lowest of those, which alternates across the (100) planes, lies within 0.5 meV per Cu of it, which is too close to rank. The energy that is given for the best other order counts the lowest of the doubled cells too.", "The splittings leave out spin–orbit coupling, and are between each band and the same band of the other spin at its k-point. A mean splitting is over a mesh of 251 k-points that is skewed to keep off the planes where symmetry allows no splitting. The largest splitting found in the top 1 eV of the filled states is 0.12 eV, between −0.44 and −0.33 eV from the valence top, at a point near k = (0.12, 0.2, −0.29). Bands are paired in order of energy, which understates a splitting where they cross. Here k is in the reciprocal axes of the conventional cell.", "The remaining notes are on the crystal's structure and ground state.", "The lowest calculated mixture of competing phases rests on the fitted energy of Cu, with which that metal's compounds are usually off by 0.1 eV for each of its atoms, and seldom by over 0.3. Alloys and other metal-rich compounds of Cu are left out in r²SCAN+U+rVV10, and one of them might lower the mixture."]}, "run_times": {"this_property": ["r²SCAN+U+rVV10 single point with band energies (42 atoms, 90 k-points, bands at 125 k-points, spin-polarised): 68 s on 16 vCPUs (AMD EPYC).", "r²SCAN+U+rVV10 single point, 8 runs (spin-polarised): from 22 s (42 atoms, 48 k-points) to 47 s (84 atoms, 24 k-points) on 16 vCPUs, summing to 4.5 min.", "Together these used 91 vCPU-minutes."]}}